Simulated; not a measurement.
{"formula": "AcPdSb", "space_group": "P6_3/mmc", "property": "optical response and colour of a metal", "method": {"name": "r²SCAN+rVV10", "program": "dft", "known_error": "In our tests on 21 metals, its reflectance near 633 nm missed the measured one by 4 percentage points in the median, but by 19 to 28 in copper, TiN and AuAl₂, and in an earlier test by 38 in VN."}, "notes": ["The spectrum is that of independent particles, without local fields or spin–orbit coupling. The free electrons' damping isn't calculated, but taken as 0.1 eV. The transitions between bands are smeared by 0.1 eV, and their lifetimes, which would smooth peaks and dips, are left out.", "A reflectance is a flat surface's at normal incidence, and the colour is that of its mirror reflection in daylight. They and ε are means over polarisations. The film is free-standing and has that mean ε, and the sunlight is AM1.5G. The sphere is far smaller than the wavelength, and a value for a range is a mean over photon energy. The dip is the lowest clear local minimum from 390 to 750 nm, and its place is only rough."], "caution": "Some of these results are doubtful; see the notes after them.", "values": {"unscreened_plasma_energy_of_free_electrons_eV": null, "polarisation_of_plasmon_and_onset": "none, as they are those of the mean ε", "lowest_plasmon_eV": null, "interband_onset_eV": null, "reflectance_percent": {"450 nm": 35, "550 nm": 46, "633 nm": 50, "650 nm": 51}, "permittivity_at_633_nm": {"ε1": 5.1, "ε2": 20}, "dip_in_reflectance": {"wavelength_nm": 450, "reflectance_percent": 35}, "interband_ε2": {"0.5 eV": 1.4, "0.75 eV": 1.3, "1 eV": 1.4, "1.25 eV": 6.6, "1.5 eV": 29, "2 eV": 19, "3 eV": 11, "5 eV": 8.3}, "colour_CIELAB": {"L*": 73, "a*": 1, "b*": 11, "C*": 11}, "sunlight_absorbed_by_an_opaque_piece_percent": 54, "daylight_through_a_10_nm_film_percent": 30, "width_of_hyperbolic_range_eV": 0.0, "absorption_of_a_small_sphere_in_water_um2_per_um3": {"400 to 700 nm": 14, "700 to 1350 nm": 2.0}, "mean_interband_ε2_from_800_to_2500_nm": 6.7}, "structure": {"cell": {"a": 4.673, "c": 8.599}, "sites": [["Ac", "2a", 0, 0, 0], ["Pd", "2c", "1/3", "2/3", 0.25], ["Sb", "2d", "1/3", "2/3", 0.75]], "relaxed_in": "r²SCAN+rVV10", "starting_structure": "a calculated one from the Alexandria database"}, "ground_state": {"method": "r²SCAN+rVV10", "program": "dft", "energy_above_hull_meV_per_atom": 0, "magnetic_order": "none"}, "notes_on_the_results": {"notes": ["In this method it is a semimetal, whose few free carriers depend on how the Fermi level is smeared. Their plasma energy comes out about 1.4 eV (1.6 across c and 0.7 along c), which is too rough to count as a value, and the plasmon gets none either.", "Up to 8 eV, the mean ε₂ of the transitions between bands has local peaks of 31 at 1.6 eV, 15 at 3.3 eV and 8.1 at 6.3 eV. It is already over 1 at 0.3 eV, the lowest energy that is looked at, so no onset is given.", "At 633 nm, depending on the polarisation, it reflects 51% across c and 48% along c, a contrast of 3 points.", "Between 0.5 and 5 eV, a small sphere of it in water absorbs with its most prominent peak at 2.52 eV, where its cross-section for each volume is 18 μm² per μm³ and ε is 3.5 + 10i. By 5 eV that cross-section has risen further, to 54. The sphere's plasmon needs ε₁ near −3.5 and a small ε₂.", "From 4.67 eV to 5.61 eV, ε₁ is negative for one polarisation and positive for another, and that is the widest of several such stretches. But to count as hyperbolic it has to be larger in size than ε₂ in both, and no such range is 0.05 eV wide. Within that stretch it comes nearest at 5.08 eV, where ε is −2.3 + 8.1i across c and 2.1 + 6.3i along c."]}, "run_times": {"this_property": ["r²SCAN+rVV10 single point with independent-particle optics (6 atoms, 405 k-points, 79 empty bands, k·p interpolation between the k-points): 39 min on 4 vCPUs (Intel Xeon)."]}}